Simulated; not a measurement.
{"conductor": "Al3Hf (D022)", "space_group": "I4/mmm (139)", "shape": "a free-standing (001) film with both faces ending in Al", "atoms_in_the_bare_cut's_repeat": "Al8Hf2", "nominal_thickness_nm_at_r²SCAN's_lattice": 1.11, "series": ["The (001) films of Al3Hf (D022) with both faces ending in Al", "Conductors' bare films of about 1.15 nm in thickness"], "about": "The ballistic conductance counts the channels that are open along the current, with the atoms at rest. It's the most that this perfect periodic structure could pass, with ideal contacts, and isn't a resistivity: a real line conducts far less once it's longer than a mean free path, and roughness can scatter its surface's states most.", "method": "Plane-wave PAW DFT in VASP, in r²SCAN, PBEsol, RPBE and PBEsol+SOC, at 450 eV, with the datasets Al and Hf_pv, about 15 Å of vacuum and no dipole correction. The structure is r²SCAN's, and in PBEsol and RPBE it's scaled evenly to that method's own bulk volume, without being relaxed again. PBEsol+SOC adds spin–orbit coupling to PBEsol's converged potential, without further self-consistency. The self-consistent run, which gives the work function, has a Gaussian smearing of 0.06 eV, and k-points that span 60 Å or more. In its fixed potential we took the bands and their slopes at 933 k-points in r²SCAN, on a mesh that is 4 times as fine near the Fermi level. Our own script then continued each level linearly across its cell of that mesh, found the chemical potential at 300 K, and averaged the number of open channels over the electrons' energies. The bulk's values are calculated likewise, along the same direction. The nominal thickness is that of a layer that holds the conductor's atoms at the bulk's mean volume for an atom. The excess energy is at 0 K, over as much of the bulk crystal as its atoms make, with the rest as Al metal. That is a lower bound, as the conductor may form a richer compound before it can stand beside that element. 1 fΩ m² is 10⁻¹⁵ Ω m², and one quantum is 77.5 µS.", "structure_found_by": "It's a flat cut through the crystal. It keeps r²SCAN's bulk lattice along its plane, in the shortest repeat. PBEsol relaxed all its atoms, both as cut and from a shaken start with no symmetry. The shaken one ended no lower, to within 5 meV, so r²SCAN then relaxed the other. Longer repeats and other packings weren't searched, so it needn't be the lowest form, and a real film might reconstruct or break up. r²SCAN's relaxation has 0.1 eV of smearing, and k-points that span 40 Å or more. With those it also tried a start with parallel moments and one with mixed signs. No moment of 0.1 μB stayed that lowers the cell by 3 meV, so the final runs start with no spin.", "tests": "Our sums gave free electrons' exact conductance within 1% in one, two and three dimensions, but they can miscount at a node or a small gap, usually upwards, unless the mesh there is very fine. Several metals' bulk conductances are within about 1% of those that a second code, our DFT code, gave by another method, and CoSi's and CuAl2's within 3%. A finer mesh moved most tested bulks' by at most about 1%. In seven films, of Cu, Ru, Mo, NiAl, MoP, CoSi and NbAs, a cutoff of 600 eV, 5 Å more vacuum, denser k-points or a finer mesh for the bands moved r²SCAN's conductance by at most 1.1%, its excess energy by 0.4% and its work function by 0.03 eV (0.7%). ", "lab_check": "The conductance hasn't been checked against measurements. The work functions missed our check, on 24 clean faces of ten elements, in films of 1.5 nm or more, against Derry, Kern and Worth's recommended values (as arXiv:1902.07811 quotes them). On average r²SCAN's were 0.28 eV (5.9%) off, PBEsol's 0.20 eV (4.2%) and RPBE's 0.41 eV (8.7%), mostly too low, where our mark was 5%. Their changes between faces were 38 to 43% off, against a mark of 35%, though about 89% had the right sign.", "results": {"r²SCAN": {"ballistic_conductance_along": {"[010]": {"in_quanta_of_2e2_over_h_per_nm_of_width": 6.6, "per_area_of_the_cross_section_per_fOhm_m2": 0.462, "the_bulk's_per_fOhm_m2": 0.521, "over_the_bulk's": 0.887, "quanta_with_the_chemical_potential_shifted_by_eV": {"-0.2": 6.27, "-0.1": 6.3, "+0.1": 6.75, "+0.2": 6.11}, "conductivity_over_the_bulk's_if_all_states_had_one_lifetime": 0.672}, "[110]": {"in_quanta_of_2e2_over_h_per_nm_of_width": 6.6, "per_area_of_the_cross_section_per_fOhm_m2": 0.462, "the_bulk's_per_fOhm_m2": 0.465, "over_the_bulk's": 0.993, "quanta_with_the_chemical_potential_shifted_by_eV": {"-0.2": 6.14, "-0.1": 6.27, "+0.1": 6.68, "+0.2": 5.9}, "conductivity_over_the_bulk's_if_all_states_had_one_lifetime": 0.672}}, "density_of_states_at_the_chemical_potential_per_eV_and_atom_of_the_conductor": 0.348, "the_bulk's_density_of_states": 0.289, "work_function_eV": 4.29, "excess_energy_eV_per_atom": 0.264, "excess_energy_per_nominal_surface_J_m2": 1.38}, "PBEsol": {"lengths_scaled_by": 0.999, "ballistic_conductance_along": {"[010]": {"in_quanta_of_2e2_over_h_per_nm_of_width": 6.64, "per_area_of_the_cross_section_per_fOhm_m2": 0.466, "the_bulk's_per_fOhm_m2": 0.521, "over_the_bulk's": 0.894, "quanta_with_the_chemical_potential_shifted_by_eV": {"-0.2": 6.37, "-0.1": 6.34, "+0.1": 6.94, "+0.2": 6.11}, "conductivity_over_the_bulk's_if_all_states_had_one_lifetime": 0.7}, "[110]": {"in_quanta_of_2e2_over_h_per_nm_of_width": 6.62, "per_area_of_the_cross_section_per_fOhm_m2": 0.464, "the_bulk's_per_fOhm_m2": 0.462, "over_the_bulk's": 1.0, "quanta_with_the_chemical_potential_shifted_by_eV": {"-0.2": 6.22, "-0.1": 6.29, "+0.1": 6.78, "+0.2": 5.84}, "conductivity_over_the_bulk's_if_all_states_had_one_lifetime": 0.7}}, "density_of_states_at_the_chemical_potential_per_eV_and_atom_of_the_conductor": 0.361, "the_bulk's_density_of_states": 0.31, "work_function_eV": 4.31, "excess_energy_eV_per_atom": 0.265, "excess_energy_per_nominal_surface_J_m2": 1.39}, "RPBE": {"lengths_scaled_by": 1.0134, "ballistic_conductance_along": {"[010]": {"in_quanta_of_2e2_over_h_per_nm_of_width": 6.7, "per_area_of_the_cross_section_per_fOhm_m2": 0.463, "the_bulk's_per_fOhm_m2": 0.51, "over_the_bulk's": 0.908, "quanta_with_the_chemical_potential_shifted_by_eV": {"-0.2": 6.52, "-0.1": 6.49, "+0.1": 6.78, "+0.2": 6.5}, "conductivity_over_the_bulk's_if_all_states_had_one_lifetime": 0.7}, "[110]": {"in_quanta_of_2e2_over_h_per_nm_of_width": 6.7, "per_area_of_the_cross_section_per_fOhm_m2": 0.463, "the_bulk's_per_fOhm_m2": 0.454, "over_the_bulk's": 1.02, "quanta_with_the_chemical_potential_shifted_by_eV": {"-0.2": 6.33, "-0.1": 6.43, "+0.1": 6.68, "+0.2": 6.16}, "conductivity_over_the_bulk's_if_all_states_had_one_lifetime": 0.7}}, "density_of_states_at_the_chemical_potential_per_eV_and_atom_of_the_conductor": 0.385, "the_bulk's_density_of_states": 0.316, "work_function_eV": 4.21, "excess_energy_eV_per_atom": 0.231, "excess_energy_per_nominal_surface_J_m2": 1.17}, "PBEsol+SOC": {"lengths_scaled_by": 0.999, "ballistic_conductance_along": {"[010]": {"in_quanta_of_2e2_over_h_per_nm_of_width": 6.46, "per_area_of_the_cross_section_per_fOhm_m2": 0.453, "the_bulk's_per_fOhm_m2": 0.514, "over_the_bulk's": 0.882, "quanta_with_the_chemical_potential_shifted_by_eV": {"-0.2": 6.23, "-0.1": 6.17, "+0.1": 6.61, "+0.2": 5.65}, "conductivity_over_the_bulk's_if_all_states_had_one_lifetime": 0.674}, "[110]": {"in_quanta_of_2e2_over_h_per_nm_of_width": 6.5, "per_area_of_the_cross_section_per_fOhm_m2": 0.456, "the_bulk's_per_fOhm_m2": 0.456, "over_the_bulk's": 0.999, "quanta_with_the_chemical_potential_shifted_by_eV": {"-0.2": 6.12, "-0.1": 6.2, "+0.1": 6.54, "+0.2": 5.47}, "conductivity_over_the_bulk's_if_all_states_had_one_lifetime": 0.674}}, "density_of_states_at_the_chemical_potential_per_eV_and_atom_of_the_conductor": 0.363, "the_bulk's_density_of_states": 0.309}}, "agreement_on_the_conductance_per_area": {"[010]": {"range_across_methods_as_percent_of_their_mean": 3, "it_is": "below the bulk's in every method"}, "[110]": {"range_across_methods_as_percent_of_their_mean": 2, "it_is": "within 3% of the bulk's in at least one method"}}, "inside_the_film": {"about": "In r²SCAN. The shares of the conductance along [010] weigh each state by its projections on the atoms' spheres, which favour d orbitals.", "layers": 5, "spacings_of_the_top_layers_in_the_bulk_and_here_A": [[2.212, 2.129], [2.212, 2.171], [2.212, 2.171]], "percent_of_the_conductance_by_layer_from_the_top": [["Al2", 13.0], ["AlHf", 35.1], ["Al2", 3.9], ["AlHf", 35.1], ["Al2", 13.0]]}, "structure_in_r²SCAN": {"repeat_A": [[3.919, 0.0, 0.0], [0.0, 3.919, 0.0]], "currents'_directions": {"[010]": [1.0, 0.0, 0.0], "[110]": [0.707, -0.707, 0.0]}, "atoms_A": [["Al", 1.959, 0.0, 7.6], ["Al", 0.0, -1.959, 7.6], ["Al", 0.0, 0.0, 9.768], ["Hf", 1.959, -1.959, 9.69], ["Al", 0.0, -1.959, 11.9], ["Al", 1.959, 0.0, 11.9], ["Al", 1.959, -1.959, 14.032], ["Hf", 0.0, 0.0, 14.11], ["Al", 1.959, 0.0, 16.2], ["Al", 0.0, -1.959, 16.2]]}, "run_times": ["r²SCAN relaxation of a bulk crystal, in VASP, 4 runs (1 to 4 atoms): 12 to 136 s each on 16 vCPUs (AMD EPYC).", "r²SCAN bands of a bulk crystal, in VASP (4 atoms): 878 s on 32 vCPUs (AMD EPYC).", "PBEsol relaxation of a bulk crystal, in VASP, 4 runs (1 to 4 atoms): 6 to 42 s each on 16 vCPUs (AMD EPYC, Intel Xeon).", "PBEsol bands of a bulk crystal, in VASP (4 atoms): 510 s on 32 vCPUs (AMD EPYC).", "RPBE relaxation of a bulk crystal, in VASP, 4 runs (1 to 4 atoms): 6 to 39 s each on 16 vCPUs (AMD EPYC, Intel Xeon).", "RPBE bands of a bulk crystal, in VASP (4 atoms): 536 s on 32 vCPUs (AMD EPYC).", "PBEsol bands with spin–orbit coupling of a bulk crystal, in VASP (4 atoms): 1,892 s on 32 vCPUs (AMD EPYC).", "PBEsol relaxation of a film, in VASP, 2 runs (10 atoms): 66 to 213 s each on 16 vCPUs (AMD EPYC, Intel Xeon).", "r²SCAN relaxation of a film, in VASP (10 atoms): 123 s on 16 vCPUs (Intel Xeon).", "r²SCAN single point of a film, in VASP, 2 runs (10 atoms): 274 to 348 s each on 16 vCPUs (AMD EPYC, Intel Xeon).", "r²SCAN bands of a film, in VASP (10 atoms): 2,331 s on 16 vCPUs (AMD EPYC).", "r²SCAN single point of a bulk crystal, in VASP, 2 runs (1 to 4 atoms): 20 to 161 s each on 16 vCPUs (AMD EPYC).", "PBEsol bands of a film, in VASP (10 atoms): 762 s on 16 vCPUs (Intel Xeon).", "PBEsol single point of a bulk crystal, in VASP, 2 runs (1 to 4 atoms): 5 to 59 s each on 16 vCPUs (AMD EPYC).", "RPBE bands of a film, in VASP (10 atoms): 955 s on 16 vCPUs (AMD EPYC).", "RPBE single point of a bulk crystal, in VASP, 2 runs (1 to 4 atoms): 37 to 63 s each on 16 vCPUs (AMD EPYC, Intel Xeon).", "PBEsol bands with spin–orbit coupling of a film, in VASP (10 atoms): 3,565 s on 16 vCPUs (Intel Xeon)."]}